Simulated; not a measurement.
{"series": "Loss of F from MFCl3 as a radical, in the gas", "what_changes": "the central atom, M", "about": "These values are gathered from the members' own records, and the series may have further members that aren't given here. A pair of members is compared in the methods that have both. The methods disagree on it if two put it in opposite orders, each by more than any stated margin, and it's otherwise too close to tell if one is within that margin. Signs are counted likewise. A percentage is null where the mean size is within the margin. Agreement between methods doesn't show that they're right.", "quantities": [{"quantity": "the reaction's enthalpy at 298 K, in kJ/mol", "methods_and_checks": [{"for": ["TiFCl3", "ZrFCl3", "HfFCl3", "VFCl3"], "about": "Single points, in Gaussian bases, on PBE0-D3(BJ) structures, with shared vibrational and spin–orbit terms. CCSD(T) is in a triple-zeta basis, with MP2's correction to quadruple zeta. A member may never have been made. The check that follows covers only the members that are marked as within it. On 30 measured transition metals' bond enthalpies (nearly all to F, Cl or methyl, and none of them to Zr or Hf), ωB97M-V is off by a mean of 18 kJ/mol (4.8%), and passes the marks that were set beforehand."}, {"for": ["CFCl3", "SiFCl3", "GeFCl3", "SnFCl3"], "about": "Single points, in Gaussian bases, on PBE0-D3(BJ) structures, with shared vibrational and spin–orbit terms. CCSD(T) is in a triple-zeta basis, with MP2's correction to quadruple zeta. A member may never have been made. The check that follows covers only the members that are marked as within it. On 36 measured main-group bond enthalpies (nearly all to H, halogens or alkyls, and none of them to Ga or In), ωB97M-V is off by a mean of 10 kJ/mol (3.1%), and passes the marks that were set beforehand."}], "members": [{"member": "TiFCl3", "note": "It's within the check.", "ωB97M-V": 510.4, "PBE0-D3(BJ)": 516.2, "r²SCAN-D4": 559.7, "ωB97M(2)": 530.8, "CCSD(T)": 530.0}, {"member": "ZrFCl3", "ωB97M-V": 629.7, "PBE0-D3(BJ)": 619.1, "r²SCAN-D4": 634.6, "ωB97M(2)": 628.4, "CCSD(T)": 627.3}, {"member": "HfFCl3", "ωB97M-V": 657.9, "PBE0-D3(BJ)": 644.6, "r²SCAN-D4": 659.2, "ωB97M(2)": 655.5, "CCSD(T)": 665.6}, {"member": "VFCl3", "note": "It's within the check. The DFT code warned of VCl3 in CCSD(T) (reference not lowest), so that method's value is less sure.", "ωB97M-V": 422.3, "PBE0-D3(BJ)": 428.5, "r²SCAN-D4": 479.1, "ωB97M(2)": 452.9, "CCSD(T)": 440.0}, {"member": "CFCl3", "note": "It's within the check.", "ωB97M-V": 441.9, "PBE0-D3(BJ)": 420.6, "r²SCAN-D4": 423.6, "ωB97M(2)": 438.6, "CCSD(T)": 436.0}, {"member": "SiFCl3", "note": "It's within the check.", "ωB97M-V": 644.2, "PBE0-D3(BJ)": 614.3, "r²SCAN-D4": 624.3, "ωB97M(2)": 642.0, "CCSD(T)": 645.4}, {"member": "GeFCl3", "note": "It's within the check.", "ωB97M-V": 493.7, "PBE0-D3(BJ)": 478.9, "r²SCAN-D4": 487.0, "ωB97M(2)": 503.2, "CCSD(T)": 503.8}, {"member": "SnFCl3", "note": "It's within the check.", "ωB97M-V": 450.3, "PBE0-D3(BJ)": 433.2, "r²SCAN-D4": 443.1, "ωB97M(2)": 455.6, "CCSD(T)": 452.5}], "agreement": {"margin": 4.0, "all methods": {"on_each_member's_sign": {"agree": 8, "disagree": 0}, "on_each_pair's_order": {"agree": 25, "disagree": 3}}, "PBE0-D3(BJ) against ωB97M-V": {"on_each_member's_sign": {"agree": 8, "disagree": 0}, "on_each_pair's_order": {"agree": 26, "disagree": 2}, "mean_difference": -11.9, "mean_absolute_difference_as_percent_of_the_mean_size": 2.8, "mean_absolute_difference_in_changes_between_members_as_percent_of_their_mean_size": 12.7}, "r²SCAN-D4 against ωB97M-V": {"on_each_member's_sign": {"agree": 8, "disagree": 0}, "on_each_pair's_order": {"agree": 25, "disagree": 3}, "mean_difference": 7.53, "mean_absolute_difference_as_percent_of_the_mean_size": 3.9, "mean_absolute_difference_in_changes_between_members_as_percent_of_their_mean_size": 28.6}, "ωB97M(2) against ωB97M-V": {"on_each_member's_sign": {"agree": 8, "disagree": 0}, "on_each_pair's_order": {"agree": 26, "disagree": 1, "too_close_to_tell": 1}, "mean_difference": 7.07, "mean_absolute_difference_as_percent_of_the_mean_size": 1.8, "mean_absolute_difference_in_changes_between_members_as_percent_of_their_mean_size": 12.2}, "CCSD(T) against ωB97M-V": {"on_each_member's_sign": {"agree": 8, "disagree": 0}, "on_each_pair's_order": {"agree": 27, "disagree": 0, "too_close_to_tell": 1}, "mean_difference": 6.27, "mean_absolute_difference_as_percent_of_the_mean_size": 1.6, "mean_absolute_difference_in_changes_between_members_as_percent_of_their_mean_size": 9.7}}}, {"quantity": "the length of the bond that breaks, in Å", "methods_and_checks": ["Relaxed in PBE0-D3(BJ), in the DFT code. On 33 measured gas-phase bond lengths, PBE0-D3(BJ) is off by a mean of 0.009 Å (0.5%), and passes the marks that were set beforehand."], "members": [{"member": "TiFCl3", "PBE0-D3(BJ)": 1.731}, {"member": "ZrFCl3", "PBE0-D3(BJ)": 1.873}, {"member": "HfFCl3", "PBE0-D3(BJ)": 1.871}, {"member": "VFCl3", "PBE0-D3(BJ)": 1.708}, {"member": "CFCl3", "PBE0-D3(BJ)": 1.334}, {"member": "SiFCl3", "PBE0-D3(BJ)": 1.575}, {"member": "GeFCl3", "PBE0-D3(BJ)": 1.706}, {"member": "SnFCl3", "PBE0-D3(BJ)": 1.894}]}]}